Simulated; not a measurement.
{"material": "amorphous Nb₅₅Ga₄₅ oxide", "nominal_atomic_percent": {"Ga": 14.75, "Nb": 18.03, "O": 67.21}, "how_its_cells_were_made": "The learned potential PET-MAD-S 1.6 cooled 6 melts of about 98 atoms (starting temperature 3300 to 3900 K) at 73 to 87 K/ps, with its pressure corrected to DFT's, to 45% of their starting temperature, and then to 300 K in a few ps. VASP, in r²SCAN+rVV10 without spin, then relaxed each glass's atoms and volume at 0 K. Springs kept the hot anions from pairing. So fast a quench leaves more disorder than a real glass has, and the composition may really crystallise or unmix.", "cell": "Number 6 of 6. One cell's values scatter about the glass's.", "atoms_in_the_cell": {"Ga": 14, "Nb": 18, "O": 66}, "structure": {"method": "A learned potential's quench, last relaxed in r²SCAN+rVV10 by our DFT code.", "cubic_cell_side_angstrom": 11.31, "positions_angstrom": {"Ga": [[7.68, 8.05, 11.19], [5.52, 4.11, 3.24], [5.06, 7.36, 3.72], [10.72, 2.21, 5.44], [7.71, 4.04, 5.28], [2.84, 3.74, 1.7], [5.78, 9.99, 1.81], [4.72, 4.69, 6.17], [7.65, 10.81, 10.38], [0.89, 1.36, 0.23], [10.26, 6.66, 6.37], [0.86, 9.28, 7.4], [3.58, 0.58, 0.48], [4.76, 0.46, 9.09]], "Nb": [[5.81, 5.66, 9.29], [2.78, 0.24, 6.08], [6.3, 10.38, 5.13], [9.06, 4.15, 8.5], [4.56, 6.73, 0.73], [7.15, 1.56, 7.6], [1.72, 8.1, 4.59], [10.8, 8.26, 1.58], [9.09, 10.99, 3.64], [10.66, 0.53, 8.34], [9.4, 2.0, 10.86], [2.29, 9.36, 10.64], [6.75, 7.27, 6.28], [2.33, 3.06, 4.67], [0.1, 5.21, 3.54], [8.49, 9.48, 7.74], [6.3, 2.57, 0.12], [8.75, 3.12, 2.63]], "O": [[9.26, 7.73, 0.66], [6.4, 6.78, 11.19], [0.42, 3.72, 5.02], [3.41, 5.26, 0.91], [1.56, 6.24, 4.29], [0.45, 7.77, 6.32], [4.3, 6.34, 10.09], [9.44, 0.12, 10.09], [9.8, 9.76, 2.4], [0.74, 8.75, 3.22], [6.81, 10.55, 3.29], [3.81, 10.52, 10.22], [10.58, 1.7, 1.01], [5.26, 8.21, 1.97], [10.05, 3.65, 10.05], [1.33, 1.52, 5.57], [0.95, 11.25, 7.61], [5.99, 4.11, 10.5], [9.13, 3.02, 4.67], [8.38, 1.27, 2.78], [4.84, 1.51, 10.7], [1.97, 9.72, 5.85], [6.22, 7.14, 8.06], [3.0, 4.21, 5.9], [5.11, 6.42, 5.59], [8.52, 10.13, 5.16], [6.75, 9.36, 6.85], [10.27, 4.09, 2.4], [10.18, 6.01, 4.66], [7.75, 5.78, 5.85], [6.98, 9.7, 0.41], [5.2, 5.86, 2.64], [1.81, 11.09, 0.29], [3.6, 1.56, 4.99], [4.47, 11.17, 1.83], [5.5, 2.0, 8.09], [7.45, 4.31, 3.24], [5.72, 2.9, 1.77], [2.48, 2.21, 0.71], [6.78, 0.77, 5.89], [10.42, 9.69, 8.0], [6.55, 11.22, 8.93], [0.11, 1.48, 9.84], [10.41, 2.07, 7.29], [3.78, 3.45, 3.28], [4.5, 10.53, 5.34], [8.25, 3.24, 0.7], [8.72, 0.11, 7.59], [3.52, 0.37, 7.71], [7.57, 1.06, 0.08], [10.19, 5.22, 7.5], [8.84, 7.83, 6.83], [1.46, 3.8, 2.91], [6.39, 8.32, 4.63], [5.1, 4.69, 7.92], [10.44, 0.64, 4.42], [0.56, 8.84, 0.21], [8.1, 8.97, 9.52], [7.88, 3.31, 7.03], [8.17, 2.32, 9.21], [7.88, 5.35, 9.14], [1.81, 8.87, 8.96], [0.01, 6.52, 2.08], [5.85, 3.74, 5.08], [3.45, 8.16, 4.07], [3.24, 8.09, 0.33]]}}, "density": {"method": "The volume that VASP's r²SCAN+rVV10 gave after the learned potential's quench.", "known_error": "It was 4% from the measured density (root mean square) in 45 oxide glasses and dense films.", "g_per_cm3": 4.25}, "thermal_conductivity": {"method": "Calculated by the harmonic theory of Allen and Feldman, in r²SCAN+rVV10 without spin, by our plane-wave PAW DFT code. That relaxed the cell's atoms again at its volume, to 0.003 eV/Å, and found its force constants by perturbation theory, at 500 eV and Γ. They were interpolated to 4×4×4 wavevectors, with the long-ranged forces of the Born charges. A mode's diffusivity sums its couplings to the others by the heat flux, and we gave that sum's delta function a Gaussian's standard deviation of 1.1 meV, which is four spacings of the lower half of the modes. The modes have Bose–Einstein statistics, and the structure is frozen at every temperature. Anharmonicity, the long free paths of sound waves, any electrons' heat and a film's interfaces are left out.", "known_error": "It usually reads low, and it failed its check on films. For about 55 bulk oxide glasses at room temperature, it gave a median 0.8 of the measured value, and 0.65 to 1.1 for eight in ten. About a quarter of those were measured as diffusivities, which we multiplied by our own heat capacities. For 19 oxide and nitride films the median was 0.8 too, but that range was 0.5 to 1.6, and it predicted the changes between one laboratory's films no better than assuming none. In–Zn and In–Ga–Zn oxides read 0.45 to 0.75, and no oxide of Hf or Zr could be checked. Other temperatures are nearly unchecked, and the cold values can be much lower still, as Si₃N₄'s was at 100 K.", "cautions": ["Some of these results are doubtful; see the notes after them."], "at_300_k_w_per_m_k": 0.757, "along_x_y_and_z_at_300_k_w_per_m_k": [0.757, 0.739, 0.776], "by_temperature_w_per_m_k": {"100 K": 0.406, "150 K": 0.542, "200 K": 0.637, "250 K": 0.706, "300 K": 0.757, "400 K": 0.824, "500 K": 0.863, "600 K": 0.886}, "notes_on_the_results": {"cautions": ["In this cell, some interpolated modes away from Γ are imaginary, and are left out."]}}, "dielectric_response": {"method": "Perturbation theory in r²SCAN+rVV10 by our DFT code, on a shifted 2×2×2 mesh, with the ions' part from the harmonic modes at Γ. One soft mode can dominate that part in a cell.", "known_error": "These weren't themselves checked against measurements. In 356 oxide cells both constants were a median 2% above those of a method in VASP, whose static constant erred by about 25% against measured oxides. That one was 1.6 to 1.8 times too high for five of nine films with much La or Zr, and only 0.4 to 0.6 of the four highest measured constants, those of Nb₂O₅, SrTa₂O₆, LaLuO₃ and a bismuth borate.", "electronic_dielectric_constant": 3.81, "static_dielectric_constant": 15.0, "mean_born_charges_e": {"Ga": 3.3, "Nb": 5.63, "O": -2.24}}, "run_times": ["r²SCAN+rVV10 relaxation, perturbation theory with a field and Allen–Feldman sums in our DFT code (98 atoms): 565 s on 16 vCPUs (AMD EPYC)."]}